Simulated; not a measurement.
{"film": "amorphous In–Ga–Zn oxide (In:Ga:Zn = 1:3:6)", "defect": "two H in an oxygen vacancy", "method": "Plane-wave PAW DFT in VASP 6.6.1, with the potentials In_d, Ga_d_GW, Zn, O and H, at 450 eV, in a periodic amorphous cell of about 72 metal atoms, made self-consistent at the one k-point (¼, ¼, ¼). Each run begins with a rough one in PBEsol, which in a charged cell gives a BRMIX warning, as it starts from neutral atoms. Every run is a single point at a structure that r²SCAN relaxed in our DFT code, in a cell that a learned potential had quenched. A defect's structure is a minimum from a search about one site. It needn't be the lowest there, nor its charge the stable one. The cell has one defect for about 100 O, and a uniform background cancels any charge. Its O are matched to the perfect film's by the least movement, which also names any vacant site, and a distance from the defect is from the nearest of that site and its H. r²SCAN and LAK are meta-GGAs, and HSE06 is a screened hybrid. A shift is a core electron's binding energy, as XPS sees it, less its element's mean in the perfect cell. An initial-state shift has no hole, and is that of the depth of r²SCAN's 1s level, for the metals too. A shift with the hole comes from the cost in total energy of taking an electron from one atom's O 1s, In 3d, Ga 2p or Zn 2p shell and out of the cell, while the valence electrons relax, without spin, and the atoms and the other core electrons are held. That cost less the 1s level's depth is set against its mean over eight O, or two atoms of that metal, drawn at random from the perfect cell, and the difference is added to the initial-state shift. A defect's cell is aligned with the perfect one on the levels of the half of the atoms that lie furthest from the defect. The atoms described are any hydroxyl's O, the nearest metal to any H on metal and, where electrons are trapped, the nearby metal or pair of metals whose spheres gain most s electrons in r²SCAN. Beside an H, those must also match the metals that hold the electrons in our DFT code. If that leaves no O or no metal, the most changed one is added, which is that within 4 Å whose 1s level the defect moves most, up or down. In, Ga and Zn count as bonded to O within 2.65, 2.35 and 2.5 Å, and to H within 2.45, 2.2 and 2.25, and H to O within 1.3.", "film's_making": "The film is modelled by 8 cubic, periodic and stoichiometric cells of 154 atoms, with no surface and no hydrogen of their own. A learned potential cooled each from a melt, at 10 K/ps from 1,900 to 700 K, at no pressure. r²SCAN relaxed the cells to zero pressure, though a cube keeps a shear stress of about 1 GPa, and aged them: it put a vacancy (neutral, and +2) or a proton at each O, or a hydride beside each metal atom, relaxed, undid that and relaxed again, and kept any form that was over 0.04 eV lower with no O–O or metal–metal bond. A wider search can still find lower ones. A sputtered or ALD film isn't made so, and its structure may differ.", "known_errors": "An initial-state shift can have the wrong sign beside a defect: in our first 450 or so defects, r²SCAN's hole added 0.4 to 1.0 eV at a hydroxyl, and took 0.3 to 1.0 eV from a metal with trapped electrons, 0.2 ± 0.1 from a hydride's metal and 0.1 ± 0.2 from an O beside a vacancy. Beside a charged defect that was alone, with no free carriers, the shifts would be roughly 0.2 eV higher for each positive charge and lower for each negative one, which can be 100% of them, and that isn't added. The few drawn atoms leave the zero of the shifts with a hole unsure by about 0.04 eV, or 8% of a shift of 0.5 eV. In five defects' cells, a cutoff of 600 eV or four k-points moved r²SCAN's shifts by at most 0.01 eV, or 2% of their mean size. Between gases, such shifts were within about 5% of those of PySCF with all electrons, though each metal had only two or three gases. No larger cell was tried, and no second code has repeated a film.", "lab_check": "Against hydroxyls' measured O 1s shifts in eight crystalline hydroxides and oxyhydroxides, r²SCAN's were 14% (0.16 eV) off on average, mostly too small, which passes our bar of 25%. LAK's and HSE06's were 12% off. In amorphous InGaZnO₄, ZnGa₂O₄ and ZnAl₂O₄, seven separations of O 1s from a metal's line, less the same in that metal's own oxide, were 92% (0.23 eV) off in r²SCAN, which misses that bar, though the sources themselves scatter by 0.1 to 0.3 eV. The shifts of metal–metal bonds in GaSe and InSe had the right sign and were 33% too small, but are too few for a test. No shift at a vacancy or a hydride was checked.", "series": "XPS shifts: pairs of H in oxygen vacancies in amorphous In–Ga–Zn oxide (In:Ga:Zn = 1:3:6)", "cell": {"name": "cell 8, site 103", "atoms_with_no_defect": "In7 Ga21 Zn42 O84", "side_Å": 12.48, "film's_density_g/cm³": 5.44}, "charge": "+2", "hydrogen_is": "one H on metal and a hydroxyl", "metals_about_the_vacant_site_in_the_perfect_film": "Ga2Zn", "atoms_within_4_Å_of_the_defect_or_described_below,_by_their_numbers_in_this_cell,_xyz_in_Å": "the vacant site: 0.27 0.19 0.05; H 153: 0.00 0.00 0.00; H 154: 2.37 -3.61 0.41; O 108: 3.00 -4.28 0.05; Ga 16: -0.19 -1.39 0.94; Ga 19: -0.42 0.22 -1.64; O 115: 1.45 -2.12 1.27; Zn 63: 2.95 -5.89 1.28; Zn 38: 2.67 -3.96 -2.08; O 151: 0.06 1.79 2.02; Zn 40: 1.82 1.65 1.49; In 6: 4.91 -3.05 -0.17; O 77: 1.12 0.81 -2.41; Zn 67: 1.36 -3.30 2.93; O 82: -0.94 -1.38 -2.30; Ga 10: 3.00 -1.22 1.90; O 120: -1.31 -2.58 0.19; O 102: -0.90 -1.05 2.56; O 133: -1.97 1.24 -1.75; O 114: 1.87 -5.12 2.86; O 90: 0.81 -4.03 -2.09; Zn 30: 0.27 -5.35 -0.92; O 132: 4.35 -1.25 0.70; O 96: 3.07 -2.45 3.25; O 86: 2.24 2.68 -0.14; O 103: 3.90 -2.49 -2.16; Zn 53: -1.73 2.35 1.35; Ga 26: 2.44 1.93 -1.84; O 100: -3.06 1.05 1.19; O 129: 2.89 0.51 2.46; O 72: -0.67 -5.59 0.74; O 113: -1.08 3.66 0.08; Ga 24: -2.29 -2.62 -1.38; O 124: 5.95 -3.62 1.65; Zn 32: 0.32 -6.21 2.37; Zn 33: -3.62 1.36 -0.62; O 99: 4.63 6.14 2.13; O 146: 3.75 5.28 -0.58; O 80: 5.76 -4.46 -1.49", "atoms": [{"line": "O 1s of atom 108", "is": "a hydroxyl's O", "neighbours_(and_how_many_O_each_metal_has)": "Zn at 2.03 Å (5 O), Zn at 2.19 Å (4 O), In at 2.28 Å (6 O); H at 0.982 Å", "from_the_defect_Å": 0.98, "in_the_perfect_film": "Zn at 1.90 Å (4 O), Zn at 1.97 Å (4 O), In at 2.11 Å (6 O)", "moved_from_there_Å": 0.31, "initial-state_shift_in_r²SCAN_eV": 1.04, "of_which_the_change_from_the_perfect_film_eV": 1.91, "shift_with_the_hole_eV": {"r²SCAN": 1.57, "LAK": 1.73, "HSE06": 1.61}}, {"line": "Ga 2p of atom 16", "is": "the nearest metal to an H on metal", "neighbours": "O at 1.80, 1.80 and 1.83 Å; H at 1.69 Å; nearest metal Ga at 3.04 Å", "from_the_defect_Å": 1.69, "in_the_perfect_film": "O at 1.81, 1.82, 1.83 and 1.83 Å; nearest metal Ga at 3.08 Å", "moved_from_there_Å": 0.1, "initial-state_shift_in_r²SCAN_eV": 0.38, "of_which_the_change_from_the_perfect_film_eV": 0.85, "shift_with_the_hole_eV": {"r²SCAN": 0.23, "LAK": 0.18, "HSE06": 0.25}}], "other_atoms_within_4_Å": {"columns": "the atom (and its neighbours), its distance from the defect in Å, its initial-state shift in r²SCAN, and the change in that from the perfect film, in eV", "rows": ["Ga 19 (3 O and 1 H, was 4 O) 1.70 0.79 0.72", "O 115 (Ga2Zn) 1.95 0.43 0.61", "Zn 63 (5 O, was 4 O) 2.51 0.05 0.45", "Zn 38 (4 O) 2.53 0.09 0.61", "O 151 (GaZn2) 2.55 -0.23 0.26", "Zn 40 (3 O, was 4 O) 2.57 0.78 0.93", "In 6 (6 O) 2.67 -0.07 0.37", "O 77 (Ga2Zn) 2.68 0.71 0.34", "Zn 67 (4 O) 2.74 0.01 0.28", "O 82 (InGa2Zn) 2.85 -0.11 0.08", "Ga 10 (4 O) 2.89 -0.31 0.22", "O 120 (Ga2Zn) 2.90 0.00 0.08", "O 102 (InGaZn) 2.91 -0.01 0.18", "O 133 (GaZn3) 2.92 0.57 0.17", "O 114 (Zn4) 2.92 -0.01 0.17", "O 90 (InZn2) 2.97 -0.42 0.13", "Zn 30 (3 O) 3.03 0.57 0.07", "O 132 (In2Ga) 3.10 -0.36 0.15", "O 96 (Ga2Zn) 3.15 -0.45 0.13", "O 86 (Ga2Zn2) 3.18 1.48 0.33", "O 103 (InZn3) 3.19 0.04 0.33", "Zn 53 (4 O) 3.22 -0.34 -0.12", "Ga 26 (4 O) 3.36 0.69 0.15", "O 100 (Zn3) 3.45 -0.69 -0.04", "O 129 (GaZn2) 3.57 0.06 0.24", "O 72 (Zn4) 3.64 0.73 -0.02", "O 113 (Zn4) 3.72 0.31 0.14", "Ga 24 (5 O) 3.74 -0.11 -0.03", "O 124 (InGaZn) 3.79 -0.24 0.07", "Zn 32 (4 O) 3.85 0.09 0.02", "Zn 33 (4 O) 3.92 -0.30 0.00", "O 99 (GaZn2) 3.95 -0.06 0.18", "O 146 (Ga2Zn2, was Ga2Zn) 3.98 0.85 0.42", "O 80 (InZn3) 3.98 -0.09 0.23"]}, "initial-state_shifts_in_r²SCAN_of_the_cell's_82_O_other_than_a_hydroxyl's": {"mean_change_from_the_perfect_film_of_the_21_within_4_Å_eV": 0.2, "greatest_eV": {"here": 1.48, "at_the_same_sites_in_the_perfect_film": 1.15}, "number_over_+0.8_eV": {"here": 4, "at_the_same_sites_in_the_perfect_film": 1}}, "rough_addition_to_the_shifts_beside_the_defect_if_it_were_alone,_with_no_background_or_free_carriers,_as_a_point_charge_in_the_film's_calculated_static_permittivity_eV": 0.47, "mean_seconds_for_one_hole_on_16_vCPUs,_with_the_last_two_starting_from_r²SCAN's_orbitals": {"the start in PBEsol": 176, "r²SCAN": 248, "LAK": 311, "HSE06": 1982}, "run_times": ["r²SCAN ground state, with core levels and field gradients, in VASP, 2 runs (154 to 155 atoms): 494 to 627 s each on 16 vCPUs (AMD EPYC).", "single points with a core hole in r²SCAN, then LAK, then HSE06, in VASP, 2 runs (155 atoms): 2,648 to 2,791 s each on 16 vCPUs (AMD EPYC).", "LAK ground state, with core levels and field gradients, in VASP (155 atoms): 761 s on 16 vCPUs (AMD EPYC).", "HSE06 ground state, with core levels and field gradients, in VASP (155 atoms): 2,356 s on 16 vCPUs (Intel Xeon)."]}